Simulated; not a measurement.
{"series": "Ir(cyclo[CH2CH2CHCHCH2CHCHCH])(EtCp)* (EtCp is ethylcyclopentadienyl, C7H9), on the clean faces of conductors", "what_changes": "the face", "about": "These values are gathered from the members' own records, and the series may have further members that aren't given here. A pair of members is compared in the methods that have both. The methods disagree on it if two put it in opposite orders, each by more than any stated margin, and it's otherwise too close to tell if one is within that margin. Signs are counted likewise. A percentage is null where the mean size is within the margin. Agreement between methods doesn't show that they're right.", "quantities": [{"quantity": "the energy of Ir(solid) + 15 CH4(g) → Ir(cyclo[CH2CH2CHCHCH2CHCHCH])(EtCp)* + 20 H2(g), in eV", "methods_and_checks": ["Plane-wave PAW DFT. rev-vdW-DF2 made the structures and vibrations, from starts that learned potentials proposed, and r²SCAN+rVV10, optB88-vdW and RPBE are single points on those structures. optB88-vdW is close kin to rev-vdW-DF2, so their agreement shows little, and RPBE has no dispersion, so it binds large fragments too weakly. A star marks what is adsorbed. Each fragment is alone in its cell on a clean face, where a film that grows is crowded and rough. Energies are electronic, with no zero-point energy unless they say so. Against 9 binding energies of H, O and small molecules on Ru, Rh and Ir, derived from measurements, the mean absolute error was 0.33 eV (29% of the mean size) in rev-vdW-DF2, 0.49 (43%) in r²SCAN+rVV10, 0.33 (29%) in optB88-vdW and 0.29 (25%) in RPBE. In rev-vdW-DF2, all of them were too strong. RPBE's error is mostly that of NH₃ and two alkanes, which it binds too weakly or not at all. In rev-vdW-DF2, 7 differences between them of over 0.2 eV (0.61 on average) were 25% off, and 100% had the right sign. So rev-vdW-DF2 missed our pass mark (0.2 eV and 25%, with differences under 50% off and 85% right in sign). Trends between faces are barely tested. No measured case had a halogen, a precursor or a large ligand, or was on Mo or a compound. In all 26 whole reactions that were checked against tabulated enthalpies (of metal halides, carbonyls and RuO₄), all four methods put the way from the gaseous precursor to the film too far uphill, by a mean 1.6 to 1.9 eV a molecule (47% to 57% of the mean size). Their spread doesn't show this error, and how it's shared among the steps is unknown."], "members": [{"member": "Ir(100)", "note": "It has a ring that lies on the slab, and holds its Ir by only one carbon, so it's well on the way to splitting.", "rev-vdW-DF2": 10.91, "r²SCAN+rVV10": 11.98, "optB88-vdW": 11.07, "RPBE": 16.66}, {"member": "IrAl(110)", "rev-vdW-DF2": 13.54, "r²SCAN+rVV10": 15.02, "optB88-vdW": 13.68, "RPBE": 18.72}], "agreement": {"margin": 0.05, "all methods but RPBE": {"on_each_member's_sign": {"agree": 2, "disagree": 0}, "on_each_pair's_order": {"agree": 1, "disagree": 0}}, "all methods": {"on_each_member's_sign": {"agree": 2, "disagree": 0}, "on_each_pair's_order": {"agree": 1, "disagree": 0}}, "r²SCAN+rVV10 against rev-vdW-DF2": {"on_each_member's_sign": {"agree": 2, "disagree": 0}, "on_each_pair's_order": {"agree": 1, "disagree": 0}, "mean_difference": 1.28, "mean_absolute_difference_as_percent_of_the_mean_size": 10.4, "mean_absolute_difference_in_changes_between_members_as_percent_of_their_mean_size": 15.6}, "optB88-vdW against rev-vdW-DF2": {"on_each_member's_sign": {"agree": 2, "disagree": 0}, "on_each_pair's_order": {"agree": 1, "disagree": 0}, "mean_difference": 0.15, "mean_absolute_difference_as_percent_of_the_mean_size": 1.2, "mean_absolute_difference_in_changes_between_members_as_percent_of_their_mean_size": 0.8}, "RPBE against rev-vdW-DF2": {"on_each_member's_sign": {"agree": 2, "disagree": 0}, "on_each_pair's_order": {"agree": 1, "disagree": 0}, "mean_difference": 5.46, "mean_absolute_difference_as_percent_of_the_mean_size": 44.7, "mean_absolute_difference_in_changes_between_members_as_percent_of_their_mean_size": 21.7}}}]}